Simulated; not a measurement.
{"formula": "SrAg2F6", "space_group": "P2_1/m", "property": "refractive index and optical absorption", "method": {"name": "r²SCAN by independent particles, moved to HSE06's gap, without excitons, local fields, phonons or spin–orbit coupling", "program": "dft", "known_error": "We have no test on magnets, and in our tests on 54 other crystals with direct gaps over 1.2 eV, it missed the refractive index measured below the gap by 3% on average."}, "notes": ["The onsets share the error of HSE06's gap. We have no test on such magnets, and in our tests on 44 magnetic insulators of 3d metals HSE06 missed the measured gap by 0.7 eV on average.", "Coordinates of k are in the reciprocal axes of the conventional cell.", "The remaining notes are on the crystal's structure and ground state.", "r²SCAN can choose the wrong magnetic order, or give one to a crystal that really has none."], "caution": "Some of these results are doubtful; see the notes after them.", "structure": {"cell": {"a": 4.004, "b": 11.922, "c": 5.651, "beta": 98.4}, "sites": [["Ag", "4f", 0.2285, 0.0891, 0.2034], ["Sr", "2e", 0.7296, 0.25, 0.6839], ["F", "2e", 0.1778, 0.25, 0.3936], ["F", "2e", 0.2754, 0.25, 0.9208], ["F", "4f", 0.2196, 0.5781, 0.0529], ["F", "4f", 0.313, 0.5839, 0.5793]], "relaxed_in": "r²SCAN", "starting_structure": "a calculated one from the Alexandria database"}, "values": {"refractive_index_at_long_wavelengths": 1.77, "electronic_permittivity": 3.14, "refractive_index_at_589_nm": 1.9, "refractive_index_at_589_nm_by_polarisation": {"at 35° from c": 1.62, "along b": 1.93, "at 43° from a": 2.12}, "birefringence_at_long_wavelengths": 0.361, "birefringence_at_589_nm": 0.501, "abbe_number": 4.9, "onset_of_direct_absorption_at_1_per_μm_eV": 2.97, "onset_above_band_gap_eV": 0.09, "onset_of_direct_absorption_at_10_per_μm_eV": 2.97, "direct_absorption_at_589_nm_per_μm": 0, "efficiency_of_an_ideal_solar_cell_0.5_μm_thick_by_direct_absorption_percent": 4.8}, "ground_state": {"method": "r²SCAN", "program": "dft", "energy_above_hull_meV_per_atom": 66, "magnetic_order": "antiferromagnetic"}, "notes_on_the_results": {"notes": ["Every transition is moved up by 1.77 eV, which makes the least direct gap 2.97 eV, as in HSE06. The band gap in HSE06 is 2.88 eV, and without phonons nothing is absorbed between the two.", "The transition across r²SCAN's least direct gap, at a point near k = (0.39, 0, −0.15), is weak: its Kane energy 2|p|²/m is 0.09 eV, as a mean over polarisations. No transition at that point up to 3.0 eV higher has a mean Kane energy of 1 eV. But absorption is strong just above that gap, so the transition across the least direct gap doesn't describe the edge.", "The polarisations' onsets lie close together: their spread, from where one reaches 1 per μm to where all do, is 0.03 eV.", "Up to 10 eV, the mean ε₂, smoothed by 0.1 eV, has peaks of 5.5 at 3.1 eV and 2.9 at 5.6 eV.", "Sunlight (AM1.5G) offers 2.6 mA/cm² above the band gap of 2.88 eV, of which a film 500 nm thick on a mirror, with no reflection at its front, absorbs 2.1 by direct transitions. With only the radiative loss of a perfect absorber with that gap, a film's efficiency would be 4.8%. That is as uncertain as the absorption near the edge.", "The shift exceeds the gap that it corrects, so the strength of the absorption near the edge is uncertain. Where that absorption is strong, the index is uncertain too, even at long wavelengths. In a magnet one shift for all transitions is crude, and those within an ion's own shell, which colour many such crystals, are missing.", "The remaining notes are on the crystal's structure and ground state.", "The crystal's relaxation began in space group P-31m with 9 atoms in the primitive cell, and didn't keep that symmetry.", "Against the structure on which the magnetic orders were first compared, the lowest one's relaxation strains the crystal by up to 36.2% and shifts atoms by up to 1.29 Å.", "Without a U, the gap in r²SCAN of a compound with moments on an open d shell can be several times too narrow."]}, "run_times": {"this_property": ["HSE06 single point with band energies (18 atoms, 24 k-points, bands at 6 k-points, spin-polarised): 60 s on 16 vCPUs (AMD EPYC).", "r²SCAN single point with independent-particle optics (18 atoms, 140 k-points, 70-point k-mesh for the optics, 157 bands, k·p interpolation between the k-points, spin-polarised): 96 s on 16 vCPUs (AMD EPYC).", "r²SCAN single point with independent-particle optics (18 atoms, 140 k-points, 1 k-point for the optics, 34 empty bands, spin-polarised): 92 s on 16 vCPUs (AMD EPYC).", "Together these used 66 vCPU-minutes."]}}